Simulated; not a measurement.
{"series": "ZrI2* → ZrI* + I*, on the clean faces of conductors", "what_changes": "the face", "about": "These values are gathered from the members' own records, and the series may have further members that aren't given here. A pair of members is compared in the methods that have both. The methods disagree on it if two put it in opposite orders, each by more than any stated margin, and it's otherwise too close to tell if one is within that margin. Signs are counted likewise. A percentage is null where the mean size is within the margin. Agreement between methods doesn't show that they're right.", "quantities": [{"quantity": "the reaction's energy, in eV", "methods_and_checks": ["Plane-wave PAW DFT. rev-vdW-DF2 made the structures and vibrations, from starts that learned potentials proposed, and r²SCAN+rVV10, optB88-vdW and RPBE are single points on those structures. optB88-vdW is close kin to rev-vdW-DF2, so their agreement shows little, and RPBE has no dispersion, so it binds large fragments too weakly. A star marks what is adsorbed. Each fragment is alone in its cell on a clean face, where a film that grows is crowded and rough. Energies are electronic, with no zero-point energy unless they say so. Against 9 binding energies of H, O and small molecules on Ru, Rh and Ir, derived from measurements, the mean absolute error was 0.33 eV (29% of the mean size) in rev-vdW-DF2, 0.49 (43%) in r²SCAN+rVV10, 0.33 (29%) in optB88-vdW and 0.29 (25%) in RPBE. In rev-vdW-DF2, all of them were too strong. RPBE's error is mostly that of NH₃ and two alkanes, which it binds too weakly or not at all. In rev-vdW-DF2, 7 differences between them of over 0.2 eV (0.61 on average) were 25% off, and 100% had the right sign. So rev-vdW-DF2 missed our pass mark (0.2 eV and 25%, with differences under 50% off and 85% right in sign). Trends between faces are barely tested. No measured case had a halogen, a precursor or a large ligand, or was on Mo or a compound. In all 26 whole reactions that were checked against tabulated enthalpies (of metal halides, carbonyls and RuO₄), all four methods put the way from the gaseous precursor to the film too far uphill, by a mean 1.6 to 1.9 eV a molecule (47% to 57% of the mean size). Their spread doesn't show this error, and how it's shared among the steps is unknown."], "members": [{"member": "D0₂₃-ZrAl₃(110)", "rev-vdW-DF2": 0.1, "r²SCAN+rVV10": 0.12, "optB88-vdW": 0.09, "RPBE": -0.04}, {"member": "ZrSi₂(021)", "rev-vdW-DF2": 0.07, "r²SCAN+rVV10": -0.02, "optB88-vdW": 0.06, "RPBE": -0.11}], "agreement": {"margin": 0.05, "all methods but RPBE": {"on_each_member's_sign": {"agree": 1, "disagree": 0, "too_close_to_tell": 1}, "on_each_pair's_order": {"agree": 0, "disagree": 0, "too_close_to_tell": 1}}, "all methods": {"on_each_member's_sign": {"agree": 0, "disagree": 1, "too_close_to_tell": 1}, "on_each_pair's_order": {"agree": 0, "disagree": 0, "too_close_to_tell": 1}}, "r²SCAN+rVV10 against rev-vdW-DF2": {"on_each_member's_sign": {"agree": 1, "disagree": 0, "too_close_to_tell": 1}, "on_each_pair's_order": {"agree": 0, "disagree": 0, "too_close_to_tell": 1}, "mean_difference": -0.035, "mean_absolute_difference_as_percent_of_the_mean_size": 64.7, "mean_absolute_difference_in_changes_between_members_as_percent_of_their_mean_size": null}, "optB88-vdW against rev-vdW-DF2": {"on_each_member's_sign": {"agree": 2, "disagree": 0}, "on_each_pair's_order": {"agree": 0, "disagree": 0, "too_close_to_tell": 1}, "mean_difference": -0.01, "mean_absolute_difference_as_percent_of_the_mean_size": 11.8, "mean_absolute_difference_in_changes_between_members_as_percent_of_their_mean_size": null}, "RPBE against rev-vdW-DF2": {"on_each_member's_sign": {"agree": 0, "disagree": 1, "too_close_to_tell": 1}, "on_each_pair's_order": {"agree": 0, "disagree": 0, "too_close_to_tell": 1}, "mean_difference": -0.16, "mean_absolute_difference_as_percent_of_the_mean_size": 188.2, "mean_absolute_difference_in_changes_between_members_as_percent_of_their_mean_size": null}}}, {"quantity": "the barrier, as the rise from the reactants to the highest of them, the top and the products, in eV", "methods_and_checks": ["Plane-wave PAW DFT. rev-vdW-DF2 made the structures and vibrations, from starts that learned potentials proposed, and r²SCAN+rVV10, optB88-vdW and RPBE are single points on those structures. optB88-vdW is close kin to rev-vdW-DF2, so their agreement shows little, and RPBE has no dispersion, so it binds large fragments too weakly. A star marks what is adsorbed. Each fragment is alone in its cell on a clean face, where a film that grows is crowded and rough. Energies are electronic, with no zero-point energy unless they say so. Against 15 barriers of small molecules on Ru, Rh, Ir and NiAl, derived from measurements (three are those of functionals that match molecular beams, one of them RPBE), the mean absolute error was 0.41 eV (46% of the mean size) in rev-vdW-DF2, 0.50 (55%) in r²SCAN+rVV10, 0.35 (39%) in optB88-vdW and 0.16 (18%) in RPBE. On average rev-vdW-DF2 put the 7 from the gas 0.56 eV (77%) too low, the 5 splittings on the surface 0.29 eV (31%) too low and the 3 recombinations 0.28 eV (22%) too high. In rev-vdW-DF2, 29 differences between them of over 0.2 eV (0.87 on average) were 58% off, and 86% had the right sign. So rev-vdW-DF2 missed our pass mark (0.2 eV and 25%, with differences under 50% off and 85% right in sign). RPBE met it. Trends between faces are barely tested. No measured case had a halogen, a precursor or a large ligand, or was on Mo or a silicide. In all 26 whole reactions that were checked against tabulated enthalpies (of metal halides, carbonyls and RuO₄), all four methods put the way from the gaseous precursor to the film too far uphill, by a mean 1.6 to 1.9 eV a molecule (47% to 57% of the mean size). Their spread doesn't show this error, and how it's shared among the steps is unknown."], "members": [{"member": "D0₂₃-ZrAl₃(110)", "rev-vdW-DF2": 0.61, "r²SCAN+rVV10": 0.69, "optB88-vdW": 0.57, "RPBE": 0.48}, {"member": "ZrSi₂(021)", "rev-vdW-DF2": 0.6, "r²SCAN+rVV10": 0.66, "optB88-vdW": 0.58, "RPBE": 0.52}], "agreement": {"margin": 0.05, "all methods but RPBE": {"on_each_member's_sign": {"agree": 2, "disagree": 0}, "on_each_pair's_order": {"agree": 0, "disagree": 0, "too_close_to_tell": 1}}, "all methods": {"on_each_member's_sign": {"agree": 2, "disagree": 0}, "on_each_pair's_order": {"agree": 0, "disagree": 0, "too_close_to_tell": 1}}, "r²SCAN+rVV10 against rev-vdW-DF2": {"on_each_member's_sign": {"agree": 2, "disagree": 0}, "on_each_pair's_order": {"agree": 0, "disagree": 0, "too_close_to_tell": 1}, "mean_difference": 0.07, "mean_absolute_difference_as_percent_of_the_mean_size": 11.6, "mean_absolute_difference_in_changes_between_members_as_percent_of_their_mean_size": null}, "optB88-vdW against rev-vdW-DF2": {"on_each_member's_sign": {"agree": 2, "disagree": 0}, "on_each_pair's_order": {"agree": 0, "disagree": 0, "too_close_to_tell": 1}, "mean_difference": -0.03, "mean_absolute_difference_as_percent_of_the_mean_size": 5.0, "mean_absolute_difference_in_changes_between_members_as_percent_of_their_mean_size": null}, "RPBE against rev-vdW-DF2": {"on_each_member's_sign": {"agree": 2, "disagree": 0}, "on_each_pair's_order": {"agree": 0, "disagree": 0, "too_close_to_tell": 1}, "mean_difference": -0.105, "mean_absolute_difference_as_percent_of_the_mean_size": 17.4, "mean_absolute_difference_in_changes_between_members_as_percent_of_their_mean_size": null}}}]}